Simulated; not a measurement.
{"material": "amorphous Ni₆₁Au₂₂P₁₇", "nominal_atomic_percent": {"Au": 22.0, "Ni": 61.0, "P": 17.0}, "how_its_cells_were_made": "The learned potential PET-MAD-S 1.6 cooled 6 melts of about 100 atoms (starting temperature 1700 to 2000 K) at 19 to 22 K/ps, with its pressure corrected to DFT's, to 45% of their starting temperature, and then to 300 K in a few ps. VASP, in r²SCAN at one k-point, without spin, then relaxed each glass's atoms and volume at 0 K. So fast a quench leaves more disorder than a real glass has, and the composition may really crystallise or unmix.", "caution": "Some of these results are doubtful; see the notes after them.", "cell": "Number 4 of 6. One cell's values scatter about the glass's.", "atoms_in_the_cell": {"Au": 23, "Ni": 62, "P": 17}, "structure": {"method": "A learned potential's quench, relaxed in r²SCAN by VASP.", "cubic_cell_side_angstrom": 10.876, "positions_angstrom": {"Au": [[1.47, 0.98, 6.69], [2.38, 5.12, 1.06], [9.9, 7.23, 7.79], [7.72, 7.22, 5.94], [3.15, 9.63, 6.37], [10.49, 2.53, 8.13], [1.92, 9.18, 8.66], [4.24, 6.44, 10.44], [3.6, 3.72, 3.54], [3.42, 5.78, 5.65], [9.38, 2.84, 5.64], [3.82, 1.29, 5.06], [2.27, 2.37, 9.37], [4.27, 1.45, 7.76], [7.11, 3.27, 4.03], [0.37, 4.45, 9.89], [10.3, 5.47, 5.68], [7.81, 8.22, 3.29], [1.45, 4.6, 7.28], [3.92, 4.47, 8.45], [5.22, 3.48, 6.07], [1.74, 6.58, 9.2], [1.3, 3.22, 4.94]], "Ni": [[9.06, 8.39, 1.06], [1.17, 9.71, 4.61], [6.31, 1.04, 4.9], [7.74, 9.39, 7.79], [5.89, 5.72, 4.55], [9.33, 0.45, 7.06], [0.02, 9.53, 7.01], [10.09, 9.7, 3.0], [6.67, 5.31, 10.43], [9.16, 6.02, 10.07], [10.87, 1.09, 4.5], [5.58, 10.17, 6.64], [10.01, 8.13, 5.17], [10.29, 7.16, 2.97], [6.01, 7.06, 1.48], [4.98, 4.64, 1.42], [7.85, 9.69, 10.28], [8.42, 10.77, 1.59], [7.8, 2.47, 7.72], [5.3, 9.82, 3.93], [3.17, 8.14, 4.33], [5.68, 5.89, 7.18], [3.28, 2.66, 1.16], [10.7, 8.23, 9.96], [10.5, 1.12, 2.14], [2.26, 10.87, 10.56], [7.73, 9.86, 5.35], [5.8, 8.42, 10.08], [6.17, 9.69, 1.36], [3.78, 7.36, 7.81], [2.46, 8.39, 0.17], [0.09, 6.31, 0.8], [7.59, 4.64, 6.24], [1.86, 7.48, 2.34], [1.45, 7.4, 6.54], [3.86, 0.3, 1.74], [6.46, 0.44, 8.87], [7.33, 6.97, 8.61], [6.84, 1.21, 0.35], [10.47, 10.37, 0.28], [9.48, 3.04, 3.08], [9.27, 4.74, 8.01], [5.2, 7.9, 5.74], [5.92, 2.98, 9.22], [4.48, 1.07, 10.31], [5.4, 2.02, 2.5], [7.28, 3.55, 1.29], [0.4, 0.29, 8.98], [0.94, 3.35, 2.23], [8.45, 5.56, 3.91], [4.37, 9.91, 8.8], [3.88, 6.21, 2.9], [10.87, 2.03, 10.74], [3.98, 8.69, 2.05], [2.04, 1.31, 3.26], [1.53, 10.1, 1.98], [9.68, 4.05, 0.87], [8.82, 0.98, 9.66], [1.35, 5.47, 3.65], [8.32, 3.41, 9.92], [8.56, 0.87, 3.88], [8.38, 6.02, 1.5]], "P": [[0.33, 8.48, 1.2], [5.34, 2.81, 0.4], [9.6, 9.85, 8.93], [1.57, 1.34, 1.17], [8.89, 1.97, 0.87], [7.13, 4.66, 8.38], [9.86, 10.26, 5.16], [5.72, 8.31, 7.87], [7.59, 7.39, 10.75], [5.32, 7.66, 3.54], [3.08, 10.22, 3.56], [6.7, 5.24, 2.57], [4.28, 9.77, 0.1], [7.21, 0.62, 6.84], [6.68, 0.33, 2.82], [1.08, 7.49, 4.44], [10.28, 5.02, 2.65]]}}, "density": {"method": "The volume that VASP's r²SCAN gave after the learned potential's quench.", "known_error": "Against 31 measured amorphous metals it was 3% high on average, and its root-mean-square error in a change was 9%.", "g_per_cm3": 11.2}, "resistivity": {"method": "Calculated by the Kubo–Greenwood formula, in r²SCAN without spin, by our plane-wave PAW DFT code, at 500 eV on a shifted 3×3×3 mesh. The formula's delta function is broadened to a half-width of 0.1 eV at 1/e of its height. The conductivity is averaged over the axes. The structure is VASP's relaxed one, with no thermal motion, so the temperature enters only by the Fermi function. Spin–orbit coupling, localisation beyond the cell, and a real sample's impurities, voids and surfaces are left out.", "known_error": "It narrowly missed our bar on 93 measured amorphous metals with under 40% of Mn, Fe and Co. It was about 10% low on average, and the root-mean-square error of the logarithm was 26% (32% among films), against 53% for one constant. By a split made afterwards, the 71 that are based on transition metals give 21% against 28%, with 83% of clearly different pairs in the right order, where our bar is 85%. All ten that measure over 300 µΩ cm came out at 0.4 to 0.7 of that. Only one of the 93 held nitrogen, and none was a boride or phosphide of an early transition metal.", "at_300_k_microohm_cm": 109.0, "at_other_broadenings_microohm_cm": {"0.05 eV": 115.0, "0.2 eV": 118.0, "0.4 eV": 137.0}, "notes_on_the_results": {"cautions": ["Among the checked alloys that were calculated at 100 to 200 µΩ cm, one constant did as well as this method (22%), so a small difference from another such alloy may not be real."]}}, "density_of_states": {"method": "Our sums over the same levels, in r²SCAN without spin, by our plane-wave PAW DFT code, each broadened by exp(−x²/s²) with s = 0.15 eV, and counting both spins.", "known_error": "It wasn't checked against measurements. A measured Sommerfeld coefficient is larger than the bare one, by the electrons' coupling to vibrations and spins.", "at_the_fermi_level_per_ev_and_atom": 0.62}, "notes_on_the_results": {"caution": ["Some or all of this alloy's cells have partly unmixed, into domains about as wide as a cell. So the values can depend on the cell's size, and needn't be a uniform glass's."]}, "run_times": ["r²SCAN ground state and Kubo–Greenwood sums in our DFT code (102 atoms): 283 s on 16 vCPUs (AMD EPYC)."]}